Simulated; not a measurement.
{"formula": "K2ReH9", "space_group": "P-62m", "property": "relaxed structure and ground state", "method": {"name": "r²SCAN0", "program": "dft", "in_general": "The crystal is relaxed with density functional theory in a plane-wave PAW code, using r²SCAN0, a hybrid of r²SCAN with a quarter of exact exchange, with spin. DFT starts from a learned potential's guess (PET-MAD or PET-OMat) where that lies near the starting structure, and from the starting structure too where the guess goes far. A few collinear magnetic orders are tried wherever a moment survives, and the relaxation keeps the starting symmetry unless such an order lowers it. All this is at 0 K, for perfectly ordered crystals, without zero-point energy, spin–orbit coupling, a Hubbard U or long-range dispersion forces. Here r²SCAN relaxes each crystal first and searches its magnetic orders. r²SCAN0 then relaxes it again on a coarser k-mesh, and its energy is corrected to the usual mesh by the change that r²SCAN shows between the two. In HSE06, where we tested it, that leaves an error of about 2 meV per atom in an insulator, and up to 20 in a metal. Where both functionals give a crystal no moments and a gap of over 0.15 eV, and r²SCAN shows that the coarser mesh displaces its structure, that is corrected in the same way."}, "structure": {"cell": {"a": 9.492, "c": 5.512}, "sites": [["K", "3f", 0.4081, 0, 0], ["K", "3g", 0.7376, 0, 0.5], ["Re", "1a", 0, 0, 0], ["Re", "2d", "1/3", "2/3", 0.5], ["H", "3f", 0.8248, 0, 0], ["H", "6i", 0.1266, 0, 0.2146], ["H", "6k", 0.1443, 0.5107, 0.5], ["H", "12l", 0.223, 0.6906, 0.2797]], "relaxed_in": "r²SCAN0", "starting_structure": "a measured one from the Crystallography Open Database", "before_relaxation": {"space_group": "P-62m", "cell": {"a": 9.599, "c": 5.549}, "sites": [["K", "3f", 0.4124, 0, 0], ["K", "3g", 0.7373, 0, 0.5], ["Re", "1a", 0, 0, 0], ["Re", "2d", "1/3", "2/3", 0.5], ["H", "3f", 0.825, 0, 0], ["H", "6i", 0.1288, 0, 0.2077], ["H", "6k", 0.1442, 0.5127, 0.5], ["H", "12l", 0.2238, 0.6916, 0.2805]]}}, "values": {"volume_Å3_per_atom": 11.95, "density_g_per_cm3": 3.17, "formation_energy_eV_per_atom": -0.355, "band_gap_eV": 7.46, "least_direct_gap_eV": 7.52, "magnetic_order": "none"}, "measured": ["Measured at an unlisted temperature: a = 9.599 Å and c = 5.549 Å (Bronger et al., Zeitschrift für anorganische und allgemeine Chemie 625, 1143, 1999; COD 1520899). The relaxed volume is 2.9% smaller. In the measured cell, the relaxed fractional coordinates put every atom within 0.05 Å of its measured place."], "notes_on_the_results": {"notes": ["Relaxed K₂ReH₉: space group P-62m, 36 atoms in the primitive cell, 11.95 Å³ per atom, 3.17 g/cm³", "Neighbours: K1 has 14 H at 2.89 to 3.01 Å. K2 has 14 H at 2.66 to 3.08 Å. Re1 and Re2 have 9 H at 1.66 to 1.69 Å [ReH₉ tricapped trigonal prism]. H1 has 1 Re at 1.66 Å and 2 K at 2.88 Å. H2 and H4 have 1 Re at 1.69 Å and 3 K at 2.66 to 2.99 Å. H3 has 1 Re at 1.66 Å and 4 K (2 at 3.01, 1 at 3.07 and 1 at 3.08 Å). The shortest K–Re distance is 3.55 Å.", "Formation energy: −0.355 eV per atom, from bcc K (space group Im-3m), hcp Re (space group P6_3/mmc) and H₂ molecules.", "Magnetism: no moments.", "r²SCAN had relaxed the crystal to 11.99 Å³ per atom.", "Band gap (r²SCAN0): 7.46 eV, indirect, from L to K. The least direct gap is 7.52 eV, at H. On this structure r²SCAN's gap is 5.71 eV, and its least direct gap is 5.79 eV."]}, "run_times": {"this_calculation": ["The learned potential PET-MAD, first guess at the structure, which DFT may not use (36 atoms): 11 s on 4 vCPUs (AMD EPYC).", "r²SCAN single point, 2 runs (36 atoms): 16 s (12 k-points) and 37 s (36 k-points, spin-polarised) on 4 vCPUs (AMD EPYC).", "r²SCAN single point, 2 runs (36 atoms, 112 k-points): 9 to 16 s each on 16 vCPUs.", "r²SCAN relaxation (36 atoms, 36 k-points, 4 steps): 9 s on 16 vCPUs (AMD EPYC).", "r²SCAN0 relaxation (36 atoms, 12 k-points, 5 steps): 45 s on 16 vCPUs (Intel Xeon).", "r²SCAN single point with band energies, 2 runs (36 atoms, 36 k-points): 19 s (bands at 47 k-points) and 20 s (bands at 38 k-points) on 16 vCPUs (Intel Xeon).", "r²SCAN0 single point with band energies (36 atoms, 16 k-points, bands at 2 k-points): 40 s on 16 vCPUs (Intel Xeon).", "Together these used 46 vCPU-minutes."]}}